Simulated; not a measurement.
{"formula": "TbPO4", "space_group": "I4_1/amd", "property": "point defect", "of": {"defect": "O vacancy"}, "method": {"name": "HSE06 supercell at one k-point, with the atoms held where r²SCAN left them after a search in PBEsol, and corrected for its size", "program": "VASP 6.6.1, with our DFT code for the band gap and the permittivities, and pydefect 0.10.1 for the correction", "known_error": "Seven anion vacancies' levels were 0.5 eV from measured ones on average."}, "notes": ["Charges from +2 to −4 were calculated, in a supercell of 72 atoms whose images lie 9.8 Å apart. There, at one mean-value k-point, away from Γ, VASP relaxed 15 defect structures with PBEsol, and then, with r²SCAN, the best at each charge that the defect held. A relaxation stops, often at its first step in the second functional, once it is predicted to gain under 4 meV more in the first or 8 meV in the second, and that gain is counted. One that runs out of steps may have up to 50 meV left. The size correction (after Kumagai and Oba) uses a static permittivity of 8.1 to 9.1 by axis.", "A charge more negative than −2 would be unusual for this defect, and isn't counted.", "Only the nearest neighbours are listed, so longer bonds may be left out.", "The remaining notes are on the crystal's structure and ground state.", "Tb is calculated as trivalent, with its 4f electrons held in the core, so their moment and levels are left out. Its PAW file is pslibrary's, regenerated with an added f projector that was set by agreement with VASP.", "Tb's filled 4f level can really lie above the anions' bands, and narrow the gap greatly.", "The gap in r²SCAN is usually too narrow, unless a real 4f level lies inside it."], "caution": "Some of these results are doubtful; see the notes after them.", "values": {"host_band_gap_eV": 7.88, "stable_charges": [2, 0, -1], "further_charges_may_be_stable": true, "transition_levels": [{"charges": "+2/0", "above_valence_band_eV": 2.96, "below_conduction_band_eV": 4.92}, {"charges": "0/-1", "above_valence_band_eV": 6.98, "below_conduction_band_eV": 0.9}]}, "structure": {"origin_choice": 2, "cell": {"a": 6.925, "c": 6.044}, "sites": [["Tb", "4a", 0, 0.75, 0.125], ["P", "4b", 0, 0.25, 0.375], ["O", "16h", 0, 0.0757, 0.2164]], "relaxed_in": "r²SCAN", "starting_structure": "a measured one from the Crystallography Open Database"}, "ground_state": {"method": "r²SCAN", "program": "our DFT code", "energy_above_hull_meV_per_atom": 0, "magnetic_order_without_4f_moments": "none"}, "notes_on_the_results": {"notes": ["VASP then ran HSE06 on seven of the defect's structures and on the perfect cell, with the atoms held. Those are the states that were stable in r²SCAN or might become so, and the hybrid hasn't tested any other charge. The valence-band top is the perfect cell's highest level, moved by r²SCAN's step from its k-point to the true top, and the gap of 7.9 eV is HSE06's by our DFT code. The 4f electrons of Tb are held in the core, so any band edge, level or trapping that they would bring is left out.", "The study in r²SCAN has these doubts. At a charge of −3, but for the move of the conduction-band bottom to HSE06's, electrons are bound hardly more deeply than in the perfect crystal, if at all, and may lie on the host. So that charge isn't counted. Whether a charge more negative than −1 is stable isn't known, since that turns on an energy that this method can't give. The hybrid ran only on its structures, so a level beside a charge of −3 isn't settled here either.", "As the Fermi level rises through the gap, the defect's charge seems to go from +2 to 0, then −1, then −3, then −4. (+2/0) lies 2.96 eV above the valence-band top and 4.92 eV below the conduction-band bottom. It takes more than one electron at once (negative U), and there the charge +1 lies 0.36 eV higher. (0/−1) lies 6.98 eV above the valence-band top and 0.90 eV below the conduction-band bottom. (−1/−3) isn't settled, and came out 6.98 eV above the valence-band top and 0.90 eV below the conduction-band bottom. It takes more than one electron at once, but there the charge −2 lies 0.09 eV higher, so near that a negative U isn't shown. (−3/−4) isn't settled, and came out 7.64 eV above the valence-band top and 0.24 eV below the conduction-band bottom.", "Counting from the valence-band top, the study from r²SCAN's energies, in the same gap, has (+2/0) at 2.80 eV; (0/−1) at 6.92 eV; (−1/−3) at 6.92 eV; (−3/−4) at 7.72 eV. Not all of that study's levels are settled.", "At a charge of +2, one P atom nearby moves 1.0 Å away from the site, and then has 4 O at 1.50 to 1.70 Å. At a charge of 0, its nearest P (at first 1.54 Å away) moves about 0.15 Å inwards. At a charge of −1, with one unpaired electron and 77% of the atoms' spin on two Tb, its nearest P (at first 1.54 Å away) moves about 0.15 Å inwards. At a charge of −3, with one unpaired electron and 53% of the atoms' spin on one Tb, one P atom nearby moves 1.1 Å, and then has 2 O at 1.69 Å. At a charge of −4, one P atom nearby moves 1.0 Å towards the site, and then has 1 O at 1.72 Å.", "That near the conduction-band bottom, and at so high a charge, (−3/−4) may not lie in the gap at all, given the error of the correction for the cell's size. At a charge of −3 or −4 the defect has more electrons than its kind usually holds. The extra electrons may be trapped on the host's atoms beside it, and no run shows whether they would be lower if trapped far away.", "HSE06 often makes so wide a gap too narrow, by a few tenths of an eV or, in the widest, by over 2 eV, so levels may lie further from one edge or both than is given, and one just inside the true gap may be missed.", "The remaining notes are on the crystal's structure and ground state.", "Only estimates put some other structures of this formula higher, so one may still be lower. They rest partly on a stored DFT result in VASP's r²SCAN, shifted by a fit to the scale of our DFT code's r²SCAN, and partly on a structure that a learned potential relaxed, and DFT didn't."]}, "run_times": {"this_property": ["Our DFT code, r²SCAN single point (12 atoms, 4×4×4 k-mesh): 8 s on 4 vCPUs (Intel Xeon).", "Our DFT code, HSE06 single point with band energies (12 atoms, 32 k-points, bands at 2 k-points): 18 s on 16 vCPUs (Intel Xeon).", "Our DFT code, r²SCAN single point with band energies (12 atoms, 5×5×5 k-mesh, bands at 4 k-points): 9 s on 4 vCPUs (Intel Xeon).", "Our DFT code, r²SCAN DFPT Γ-point phonons, permittivity and Born charges with their ground state (12 atoms, 4×4×4 k-mesh): 43 s on 16 vCPUs (AMD EPYC).", "pydefect, finite-size charge corrections, 25 runs: 2 to 4 s each on 4 vCPUs, summing to 62 s.", "Its runs, timed or not, include those on the perfect crystal, and the semilocal search for the defect's structures."]}}